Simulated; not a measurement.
{"formula": "La7CoPt4", "space_group": "Cm", "property": "relaxed structure and formation energy", "method": {"name": "r²SCAN", "program": "our DFT code", "known_error": "On alloys and other crystals with few anions or none in our tests, it missed measured formation enthalpies by 0.05 eV per atom and volumes by 1.5% on average. Its competing phases and elements may have used any of our builds. Put on one zero, their energies agreed within 0.13 meV per atom in nine of ten, but about one magnetic run in fifty ended in another state."}, "notes": ["A learned potential took the relaxation's first steps, and DFT finished it. No distortion of lower symmetry was looked for, except any that an order of spins or orbitals brings, so the crystal may be unstable against one.", "The values with spin–orbit coupling rest on a further run, with no atom moved. All the others leave it out. In our tests on six compounds, our DFT code and VASP differed by 0.01 eV per atom on average in the coupling's effect on the formation energy.", "The hull is built from a list of measured and predicted phases of these elements, in the same method. Most of those were relaxed by a learned potential and then loosely by DFT, which in a few left the potential's cell as it was.", "In our tests the cohesive energies of 22 transition metals missed by 0.4 eV per atom on average, and a compound carries its elements' errors in proportion.", "The states at the Fermi level are averaged over about 0.1 eV.", "A label such as La1 counts that element's sites, in the structure's order.", "The formation energy is relative to double hcp La, ferromagnetic fcc Co (lower in r²SCAN than its usual form) and fcc Pt.", "Our list of phases has no other structure of this formula, so none was compared.", "r²SCAN puts the magnetic metals Cr, Fe and Co too low in energy beside many of their compounds, so one that has been made can seem unstable, most of all where that element is among its competing phases. In our tests, the formation energies of CoSb, Co₂P, Zr₂Co, HfCo₂, FeGe, FeSi and Cr₃Si lay about 0.1 to 0.2 eV per atom above measured ones, but those of Pt's alloys with Cr or Fe (CrPt₃, FePt, FePt₃ and Fe₃Pt) lay about as far below."], "structure": {"cell": {"a": 13.845, "b": 4.106, "c": 12.607, "beta": 105.44}, "sites": [["La", "2a", 0, 0, 0], ["La", "2a", 0.0696, 0, 0.3086], ["La", "2a", 0.2239, 0, 0.8721], ["La", "2a", 0.3819, 0, 0.4147], ["La", "2a", 0.4733, 0, 0.7301], ["La", "2a", 0.687, 0, 0.5814], ["La", "2a", 0.7655, 0, 0.1395], ["Co", "2a", 0.6175, 0, 0.9359], ["Pt", "2a", 0.0313, 0, 0.5452], ["Pt", "2a", 0.4232, 0, 0.1761], ["Pt", "2a", 0.7258, 0, 0.361], ["Pt", "2a", 0.8438, 0, 0.7917]], "relaxed_in": "r²SCAN", "before_relaxation": {"source": "a calculated one from the Alexandria database", "space_group": "Cm", "cell": {"a": 13.866, "b": 4.124, "c": 12.578, "beta": 105.11}, "sites": [["La", "2a", 0, 0, 0], ["La", "2a", 0.0722, 0, 0.308], ["La", "2a", 0.2257, 0, 0.8686], ["La", "2a", 0.3839, 0, 0.4115], ["La", "2a", 0.4764, 0, 0.7275], ["La", "2a", 0.6906, 0, 0.5799], ["La", "2a", 0.7655, 0, 0.1365], ["Co", "2a", 0.6177, 0, 0.9348], ["Pt", "2a", 0.0331, 0, 0.5443], ["Pt", "2a", 0.4257, 0, 0.1736], ["Pt", "2a", 0.7282, 0, 0.3591], ["Pt", "2a", 0.8467, 0, 0.7898]]}}, "values": {"formation_energy_eV_per_atom": -0.845, "energy_above_hull_meV_per_atom": 57, "cohesive_energy_eV_per_atom": 5.43, "band_gap_eV": 0.0, "states_at_fermi_level_per_eV_per_atom": 0.71, "unenhanced_sommerfeld_coefficient_mJ_per_K2_per_mol_of_atoms": 1.67, "density_g_per_cm3": 8.71, "volume_Å3_per_atom": 28.79, "magnetic_order": "none", "formation_energy_with_spin_orbit_eV_per_atom": -0.819, "band_gap_with_spin_orbit_eV": 0.0, "states_at_fermi_level_with_spin_orbit_per_eV_per_atom": 0.71, "dimensions_of_bonding": 3, "is_polar": true, "nearest_neighbours_Å": {"La–Co": 2.77, "La–Pt": 2.92}, "neighbours": {"La1": "2 Co at 2.87 Å, 3 Pt (1 at 2.92 and 2 at 3.40 Å) and 4 La (1 at 3.75, 1 at 3.86 and 2 at 3.91 Å)", "La2 and La4": "5 Pt at 2.93 to 3.21 Å and 5 La at 3.75 to 3.98 Å", "La3": "2 Co at 2.77 Å, 2 Pt at 2.98 Å and 9 La (3 at 3.86, 2 at 4.02 and 4 at 4.11 Å) [1 more Pt at 4.08 Å]", "La5": "1 Co at 2.82 Å, 4 Pt (2 at 2.96 and 2 at 3.36 Å) and 8 La at 3.84 to 4.11 Å", "La6": "4 Pt (2 at 2.92, 1 at 2.95 and 1 at 2.97 Å) and 3 La (1 at 3.90 and 2 at 3.96 Å)", "La7": "1 Co at 2.83 Å, 3 Pt (2 at 2.94 and 1 at 2.99 Å) and 10 La at 3.86 to 4.18 Å", "Co": "6 La at 2.77 to 2.87 Å [octahedron, angles 86 to 96°]", "Pt1 and Pt2": "7 La at 2.92 to 3.40 Å", "Pt3 and Pt4": "6 La at 2.92 to 2.99 Å [octahedron, angles 83 to 97°]"}, "lowest_mixture_of_other_formulas": [{"formula": "La7Pt3", "space_group": "P6_3mc", "share_of_atoms": 0.463, "formation_energy_eV_per_atom": -0.844, "structure_is_from": "the Materials Project"}, {"formula": "La4Pt3", "space_group": "R-3c", "share_of_atoms": 0.454, "formation_energy_eV_per_atom": -1.126, "structure_is_from": "Alexandria"}, {"formula": "Co", "share_of_atoms": 0.083}], "energy_above_that_mixture_meV_per_atom": 57}, "notes_on_the_results": {"notes": ["The relaxed crystal is itself among the listed phases, one from Alexandria.", "No lower state came from starting with parallel spins."]}, "run_times": {"relaxation_and_ground_state": ["The learned potential PET-OMat, first guess at the structure, which DFT may not use (12 atoms): 11 s on 4 vCPUs (AMD EPYC).", "Our DFT code, r²SCAN single point, 5 runs (12 atoms): from 31 s (120 k-points, light settings) to 3.5 min (288 k-points) on 4 vCPUs, summing to 8.9 min.", "Our DFT code, r²SCAN relaxation (12 atoms, 120 k-points, 5 steps): 5.0 min on 4 vCPUs (AMD EPYC 7R32).", "Our DFT code, r²SCAN single point with band energies (12 atoms, 150 k-points, bands at 180 k-points): 5 s on one H100 GPU.", "Our DFT code, r²SCAN single point with density of states (12 atoms, 80 k-points, 640-point k-mesh for the density of states): 43 s on 16 vCPUs (AMD EPYC).", "Our DFT code, r²SCAN+SOC single point with density of states (12 atoms, 80 k-points, 640-point k-mesh for the density of states): 9 s on one H100 GPU.", "Together these used 68 vCPU-minutes and 14 s of an H100."]}}